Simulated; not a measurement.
{"material": "Pnma SrZrO₃(010) on P4/mmm TiAl(110)", "what": "A dielectric film's permittivity, and the inverse capacitance of its ideal interface, calculated in r²SCAN+rVV10", "check_against_measurements": "The interface capacitance from this method failed its check against measurements, so it is only an ideal, abrupt interface's and shouldn't be taken for a real device's. On six measured capacitors it did worse than guessing, being about 60 m²/F too low for two of amorphous Al₂O₃, for which sapphire stood in, and from 7 too low to 9 too high for the others. The permittivities were far better than guessing, but also missed the bars that were set beforehand: the static one through a few crystals with soft modes, and the electronic one narrowly.", "cell": {"method": "Both lattices are from r²SCAN+rVV10 in VASP, and the electrode is strained to fit the film. This is the pair's smallest fit, whose faces needn't be those that would grow. The learned potential PET-MAD, with D3's dispersion, relaxed 32 placings and chose the endings and how the two lie. r²SCAN+rVV10 in our DFT code then relaxed the stack to 0.01 eV/Å, within any symmetry that it nearly had, and with the electrode's last 3 Å held where that potential left it. The DFT runs have no spin. It wasn't searched for unstable modes, and nothing tests whether the two would react.", "film": {"bulk_lattice_lengths_A": [5.826, 8.203, 5.782], "atoms": 70, "thickness_between_outer_atoms_A": 26.9, "plane_at_the_interface_before_relaxing": "2 Zr and 2 O"}, "electrode": {"bulk_lattice_lengths_A": [2.806, 2.806, 4.061], "atoms": 20, "thickness_between_outer_atoms_A": 7.8, "plane_at_the_interface_before_relaxing": "2 Ti and 2 Al", "strain_in_the_plane": "+3.5% and +1.0%"}, "shortest_distance_across": "1.86 Å, from the electrode's Al to the film's O"}, "with_frozen_ions": {"method": "r²SCAN+rVV10, with electrons and then holes drawn in by a charged sheet over the film. The ions are frozen.", "program": "our DFT code", "no_value": "The gate changed the filling of the film's own levels by more than our limit, which is 2% of the added carriers, with both electrons and holes. That says nothing of a real stack's leakage, since this functional's gaps are too narrow and the levels may belong to the film's cut faces."}, "bulk_crystal": {"method": "The dielectric response of the film's bulk crystal in r²SCAN+rVV10, along the film's normal, at 0 K and in a fixed cell", "program": "our DFT code", "known_error": "Against measurements, the electronic value was 5% too high on average (41 crystals). The static one was a median of 5% off (43), but up to 60% too high where a mode is soft, and over three times too high in rutile.", "pressure_at_this_lattice_GPa": -0.5, "static_permittivity": 36.0, "electronic_permittivity": 4.25}, "structure": {"about": "As relaxed above. The first 70 atoms are the film's.", "cell_in_the_plane_A": [[5.782, 0.0], [0.0, 5.826]], "symbols": "Sr Sr O O O O Zr Zr O O Sr Sr O O O O Zr Zr O O Sr Sr O O O O Zr Zr O O Sr Sr O O O O Zr Zr O O Sr Sr O O O O Zr Zr O O Sr Sr O O O O Zr Zr O O Sr Sr O O O O Zr Zr O O Ti Al Ti Al Ti Al Ti Al Ti Al Ti Al Ti Al Ti Al Ti Al Ti Al", "positions_A": "3.03 0.22 42.39; 5.69 3.13 42.39; 3.28 2.72 42.54; 5.43 5.64 42.54; 1.17 1.73 40.79; 1.76 4.64 40.79; 0.04 0.00 40.54; 2.90 2.92 40.54; 4.64 4.07 40.25; 4.08 1.16 40.25; 2.93 5.62 38.43; 5.78 2.71 38.43; 2.50 3.00 38.45; 0.43 0.09 38.45; 4.14 1.22 36.72; 4.57 4.13 36.72; 2.91 2.89 36.41; 0.02 -0.02 36.41; 1.68 4.56 36.09; 1.25 1.65 36.09; 2.87 0.16 34.36; 0.06 3.07 34.36; 3.34 2.78 34.36; 5.37 5.70 34.36; 1.26 1.64 32.64; 1.67 4.56 32.64; 0.02 -0.02 32.31; 2.91 2.89 32.31; 4.57 4.14 31.99; 4.15 1.23 31.99; 2.95 5.62 30.26; 5.76 2.71 30.26; 2.47 3.00 30.26; 0.46 0.09 30.26; 4.15 1.23 28.54; 4.56 4.14 28.55; 2.91 2.89 28.22; 0.02 -0.02 28.22; 1.67 4.55 27.89; 1.26 1.64 27.89; 2.87 0.16 26.17; 0.06 3.07 26.17; 3.35 2.78 26.17; 5.37 5.69 26.17; 1.26 1.64 24.43; 1.68 4.56 24.45; 0.01 -0.03 24.13; 2.92 2.89 24.13; 4.58 4.13 23.80; 4.14 1.22 23.81; 2.93 5.64 22.07; 5.76 2.69 22.05; 2.51 3.01 22.08; 0.42 0.07 22.08; 4.15 1.21 20.35; 4.63 4.09 20.19; 2.89 2.88 20.03; 0.05 5.77 20.03; 1.77 4.64 19.80; 1.22 1.69 19.79; 2.96 0.12 17.98; 5.72 2.79 17.96; 3.24 2.67 17.96; 5.44 0.16 17.97; 1.46 1.43 15.80; 1.46 4.35 16.77; 0.11 5.70 15.96; 2.80 3.01 15.96; 4.35 4.35 15.68; 4.36 1.45 15.68; 1.45 1.43 6.02; 1.46 4.35 6.00; 0.01 5.81 7.94; 2.90 5.81 7.90; 1.46 1.44 9.87; 1.46 4.35 9.87; 5.75 0.04 11.76; 2.90 5.81 11.80; 1.46 1.44 13.66; 1.46 4.35 13.52; 4.34 4.35 6.02; 4.35 1.44 6.00; 2.91 2.89 7.94; 0.01 2.90 7.90; 4.35 4.35 9.87; 4.35 1.44 9.84; 2.96 2.83 11.76; 0.03 2.90 11.80; 4.35 4.35 13.62; 4.35 1.44 13.82"}, "run_times": ["structure search with the learned potential PET-MAD and D3 (90 atoms): 206 s on 16 vCPUs (AMD EPYC).", "r²SCAN+rVV10 relaxation of the stack in our DFT code (90 atoms): 624 s on 16 vCPUs (AMD EPYC).", "r²SCAN+rVV10 gating of the stack with frozen ions in our DFT code, 2 runs (90 atoms): 517 to 687 s each on 16 vCPUs (AMD EPYC).", "r²SCAN+rVV10 dielectric response of the bulk crystal in our DFT code (20 atoms): 129 s on 16 vCPUs (AMD EPYC)."]}